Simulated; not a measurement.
{"formula": "SrMn2As2", "space_group": "P-3m1", "property": "relaxed structure and ground state", "method": {"name": "BLYP", "program": "dft", "in_general": "The crystal is relaxed with density functional theory in a plane-wave PAW code, using BLYP, a GGA functional, with spin. DFT starts from a learned potential's guess (PET-MAD or PET-OMat) where that lies near the starting structure, and from the starting structure too where the guess goes far. A few collinear magnetic orders are tried wherever a moment survives, and the relaxation keeps the starting symmetry unless such an order lowers it. All this is at 0 K, for perfectly ordered crystals, without zero-point energy, spin–orbit coupling, a Hubbard U or long-range dispersion forces."}, "values": {"volume_Å3_per_atom": 23.82, "density_g_per_cm3": 4.84, "formation_energy_eV_per_atom": -0.617, "band_gap_eV": 0.05, "least_direct_gap_eV": 0.72, "magnetic_order": "antiferromagnetic", "net_spin_moment_μB_per_formula_unit": 0.0, "largest_atomic_spin_moment_μB": 3.64}, "structure": {"cell": {"a": 4.319, "c": 7.372}, "sites": [["Sr", "1a", 0, 0, 0], ["Mn", "2d", "1/3", "2/3", 0.3892], ["As", "2d", "1/3", "2/3", 0.7243]], "relaxed_in": "BLYP", "starting_structure": "a calculated one from the Materials Project", "before_relaxation": {"space_group": "P-3m1", "cell": {"a": 4.076, "c": 7.351}, "sites": [["Sr", "1a", 0, 0, 0], ["Mn", "2d", "1/3", "2/3", 0.3877], ["As", "2d", "1/3", "2/3", 0.718]]}}, "notes_on_the_results": {"notes": ["Relaxed SrMn₂As₂: space group P-3m1, 5 atoms in the primitive cell, 23.82 Å³ per atom, 4.84 g/cm³", "Neighbours: Sr has 6 As at 3.22 Å [SrAs₆ octahedron, angles 84 to 96°]. Mn has 4 As (1 at 2.47 and 3 at 2.63 Å) and 3 Mn at 2.98 Å [MnAs₄ tetrahedron]. As has 4 Mn (1 at 2.47 and 3 at 2.63 Å) and 3 Sr at 3.22 Å. The shortest Sr–Mn distance is 3.80 Å.", "Formation energy: −0.617 eV per atom, from fcc Sr (space group Fm-3m), α-Mn (space group I-43m, taken as ferrimagnetic, unlike the real metal) and grey As (space group R-3m).", "Magnetism: antiferromagnetic, with no net moment. Spins are opposed in all of the Mn–Mn pairs at 2.98 Å and in none at 4.32 Å. The spins form alternating (001) layers, 1.6 to 5.7 Å apart. The moments within atomic spheres, whose radii are about 0.4 of each atom's shortest bond and so grow with it, are Mn ±3.64 μB.", "This is the lowest state found from 16 collinear starts. On one structure close to the final one, rougher runs with fewer k-points give the states these energies in meV per Mn, by the share of Mn–Mn pairs that are opposed: this order (all at 2.98 Å and all at 6.26 Å), −418; all at 2.98 Å and none at 6.26 Å, −408; 2/3 at 2.98 Å and 1/3 at 6.26 Å, −359; 1/3 at 2.98 Å and 1/3 at 6.26 Å, −221; parallel, 0. With each relaxed and with the full k-points, this state lies 369 meV per Mn below parallel spins. The list leaves out further states, from −31 up.", "Band gap (BLYP): 0.05 eV, indirect, from Γ to M. The least direct gap is 0.72 eV, at a point near k = (0.1, 0, 0). Here k is in the reciprocal axes of the conventional cell."]}, "run_times": {"this_calculation": ["The learned potential PET-OMat, first guess at the structure, which DFT may not use (5 atoms): 8 s on 4 vCPUs (Intel Xeon).", "BLYP single point, 20 runs: from 4 s (5 atoms, 144 k-points, spin-polarised) to 15 s (5 atoms, 1,176 k-points, spin-polarised) on 4 vCPUs (AMD EPYC), summing to 2.3 min.", "BLYP single point, 6 runs (10 atoms, spin-polarised): from 6 s (288 k-points, light settings) to 9 s (250 k-points, light settings) on 16 vCPUs, summing to 44 s.", "BLYP relaxation, 3 runs (5 atoms, spin-polarised): from 11 s (405 k-points, 6 steps) to 17 s (375 k-points, 5 steps) on 4 vCPUs (AMD EPYC), summing to 39 s.", "BLYP relaxation, 2 runs (10 atoms, spin-polarised, 6 steps): 7 s (80 k-points) and 15 s (225 k-points) on 16 vCPUs.", "BLYP single point with band energies (5 atoms, 1,176 k-points, bands at 238 k-points, spin-polarised): 22 s on 16 vCPUs (Intel Xeon).", "BLYP single point with band energies, 2 runs (5 atoms, 1,176 k-points, spin-polarised): 16 s (bands at 15 k-points) and 17 s (bands at 34 k-points) on 4 vCPUs (AMD EPYC).", "Together these used 38 vCPU-minutes."]}}